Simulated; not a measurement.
{"film": "Ru", "face": "Ru(0001)", "precursor": "Ru(C6H6)(tmm)", "co_reactants": ["NH3"], "abbreviations": {"tmm": "trimethylenemethane, C4H6", "C6H6": "benzene, C6H6"}, "about": "A calculated cycle of thermal atomic layer deposition (ALD), in growth on one face of the film itself, so it says nothing of nucleation on another material. Its values are calculated, and use a measurement only where they say so. The precursor and the process may never have been tried, and volatility wasn't calculated. * marks an adsorbed species, (g) a gas and (s) a solid. Formulas show which atoms are joined, and no multiple bonds.", "caveat": "In rev-vdW-DF2's tests of this slab with Cl, CO and an adatom, a finer k-mesh than the energies' moved an energy of adsorption by up to 0.01 eV (0.5%), a wider cell (where the site was the same) by 0.01 eV (0.6%), and more held layers by 0.07 eV (3.3%), where the percentages are of those energies' mean size.", "series": ["Thermal ALD on Ru(0001) with NH3, in which the metal's precursor changes", "Thermal ALD on Ru(0001) from Ru(C6H6)(tmm), in which the co-reactant changes", "Thermal ALD from Ru(C6H6)(tmm) and NH3, in which the film or its face changes"], "conditions": "Ru(C6H6)(tmm) at 10 Pa for 2 s, then NH3 at 100 Pa for 10 s, each followed by 5 s in vacuum.", "method": {"slab": "The slab was cut from the crystal at rev-vdW-DF2's lattice (a = 2.711, c = 4.276 Å), and is 6.4 Å thick, with its lowest 50% of atoms held.", "dft": "Plane-wave PAW DFT in our DFT code. Each adsorbed fragment and each step was calculated alone on a slab about 11 to 14 Å wide. Learned potentials proposed poses and paths, and rev-vdW-DF2 gave the structures and the adsorbates' harmonic vibrations. r²SCAN+rVV10, optB88-vdW and RPBE are single points on those. optB88-vdW is close kin to rev-vdW-DF2, so their agreement shows little. RPBE has no dispersion, and can leave a molecule unbound on those structures, which acts as a false barrier to its landing, so its kinetics means little for bulky precursors.", "network": "The steps were listed by rule: the loss of each ligand, the scissions of small fragments, chosen transfers of H and of ligands, and the ways to volatile products. A step outside that list may be faster. A metal complex or silane that any of our cycles doses is taken only in the pose in which it lands, even where a step makes it on the face. Some have a form that is lower by 0.2 to about 2 eV, so such a step can be far too slow. A larger ligand breaks down only by the one or two routes that a rough search with the learned potential PET-MAD found easiest, and takes H in one order. That choice matters: for one Ru precursor, adding other cycles' carbon fragments cut the growth 7 to 600 times, and the precursor's own deposition thousands of times.", "rates": "Harmonic transition-state theory, on the adsorbates' own modes less a saddle's lowest, with those under 50 cm⁻¹ raised to that, and ideal gases with their full entropy. There's no tunnelling, and equivalent paths count once. Diffusion and a molecule's landing in its adsorbed state are assumed to have no barrier. An atom joins or leaves a solid, with no barrier, as a bare adatom. On a flat face a lone one usually lies well above the solid, so the last ligand may leave more easily at a real step or island. A metal atom can also do so with one of the face's O, as at a kink, and in a further run with one halogen. Either can give etching, which may or may not be real. Where DFT's layers of a compound film's own elements, or of Al or Zn, gather into islands, atoms also pass straight between those and the solids, which can speed etching as well as growth, though a step's values are a lone adatom's. Other atoms first have to leave theirs.", "simulation": "Our own mean-field rate equations, with 15 sites a nm² and nothing fitted to measurements, ran from the clean face for up to 100 cycles. Residues can go on building up for thousands, so even a growth that isn't marked as still changing may later fall, or stop. By-products never return, one with a metal, Si or B but no C or H leaves no faster than its vapour pressure in that functional allows (where it isn't also a reactant, and the calculated solids and 100 Pa of O2 can make it up; RPBE's is often many powers of ten above the others', and can give false etching), and the face keeps its structure. In a cycle, residues stay on top and block the face, and a solid that their chemical potentials favour is only noted. The precursor was also run by itself, on the steps that all its cycles on this face share, and once more with its metal's carbides, nitrides, oxides and phosphides free to grow and one atomic layer of the film within reach. Any carbon of its own can also become graphite, with no barrier, in a third such run, and in no other. In those three its own O, and its N except on a nitride, are crowded as its other fragments are. No other solid has a surface of its own, so the model can miss the growth of an oxide that ends a real window. The cycles ended sooner only where they repeated exactly, or were very slow to integrate. Any others are marked as still changing if their deposit varied by over 5% plus 0.005 atoms a nm² in the last 30, unless they swing. A swing's mean can depend on the time steps. Bare foreign adatoms that are under 1e-20 a site name no solid, unless the face also holds islands of them, or bare carbon chains.", "crowding": "A fragment's binding weakens as in DFT's layers of it, or of one with the same two or more atoms other than H, and steeply beyond the densest, which a small cell can make too sharp for a large ligand. Any other, and NH3, is raised by the layer's spreading pressure times its van der Waals footprint, and if it's volatile by at most its binding. Any attraction in DFT's layers is left out, unless single atoms gather into islands. A gas with a calculated vapour pressure counts as volatile above 1e-4 Pa, a sharp switch that can itself start or stop the growth. Only this cycle's own layers lend their curves, so another cycle on this face may crowd the same fragment differently. A molecule that may lie on top of the layer takes almost no room, so one that evaporates slowly can pile up past a layer. A metal complex's saddle is raised as its reactants are, and any other by the mean of its two sides. There are no hydrogen bonds between unlike species, so NH3 and H2O are hindered too much. In 5678 of our rev-vdW-DF2 calculations of a fragment or a saddle in a layer of another, made after this rule was chosen, the mean rise was 0.52 eV, and 0.80 eV by this rule, whose mean error was 0.50 eV (77% of the rises' mean size). 40% of those layers were of O, CO, Cl or F, and 75% on pure metals. A full layer can jam, since a step's products need their whole size in it, which can give a false lack of growth. Growth can be very sensitive to those sizes: making one residue 7% smaller cut one cycle's a hundredfold, and giving fragments that differ only in H their own sizes, in place of one, moved some onsets by over 200 K, in several functionals alike. The model also assumes that H crowds only H, that bare metal atoms crowd only each other, that a co-reactant's own O, N, halogen, Si, B, Al or Zn species crowd only each other (but for O beside a halide or oxide precursor), and that all the rest crowd each other. In DFT's layers those groups do crowd each other. The assumption stands in for a real layer's defects and for reactions on top of it, so the groups' amounts can add up to more than a real face holds. One further run has a single group. Where a layer was calculated in two cells, and its lone fragment binds more strongly in the wider one than in the narrower, that gain is left out, as is any smaller repulsion."}, "checks_against_measurements": ["This model missed our pass mark against published processes (70% of each outcome right, and temperatures within 50 K, better than guessing their median and 75% in order). So did an earlier version, whose cases guided its changes. It ran at its own doses, on flat faces, and is fitted to no case, but wasn't built blind to any. Growth counted, self-limited or not, at any temperature that the paper tried, unless one foreign solid stayed favoured. The figures are rev-vdW-DF2's. Its new cases are too few for a pass. Of 6 processes that grew the metal, it grew it in 3, but all of those are just old cases with one more dose. In 6 that grew an oxide or a nitride, it grew no metal, but nothing else either. For 7 precursors, its temperatures of decomposition were a mean 219 K from the published ones (42% of the absolute temperature; +162 K with its sign), or 120 K (23%; +40 K) if their carbon can become graphite, against 85 K for guessing their median. Many of the published ones are only upper bounds, and one is disputed. On the old cases, which are no test of the changes, it grew the metal in 19 of the 24 that did (RPBE in 4, and rev-vdW-DF2 in 2 if every adsorbate crowds every other), and wrongly in 3 of the 11 that didn't. It was off by 78 K (16%; +58 K) in 18 lowest reported temperatures of growth, against 47 K for guessing, and by 267 K (50%; +255 K) in 8 of decomposition, or 126 K (24%; +37 K) with graphite, against 86 K. Temperatures outside 50 to 650 °C count as those ends, and without graphite 9 of the 15 precursors didn't decompose below 650 °C. Most of the processes that grew the metal burn the ligands of Ru, Rh or Ir, and none confirms the model's growth from a chloride, or of a silicide or an aluminide.", "Against the tabulated enthalpies of 26 whole reactions of 12 precursors (halides, carbonyls and RuO₄), for each molecule of precursor, the mean absolute error was 1.57 eV (47% of the mean size) in rev-vdW-DF2, 1.59 (47%) in r²SCAN+rVV10, 1.94 (57%) in optB88-vdW and 1.76 (52%) in RPBE. Every one was too far uphill in every method, so the methods' spread doesn't show this error. VASP repeated three of them in all but RPBE, and was a further 0.05 to 0.36 eV uphill (2% to 13% of the error). In rev-vdW-DF2, 93 differences between them of over 0.3 eV (5.1 on average) were 15% off, and 95% had the right sign. So rev-vdW-DF2 missed our pass mark (0.5 eV and 15%). For 3 that burn two precursors' ligands, the mean absolute error was 5.53 eV (8.9% of the mean size) in rev-vdW-DF2, 4.46 (7.1%) in r²SCAN+rVV10, 5.67 (9.1%) in optB88-vdW and 4.88 (7.8%) in RPBE. So rev-vdW-DF2 missed our pass mark (the same).", "Against 15 barriers of small molecules on Ru, Rh, Ir and NiAl, derived from measurements (three are those of functionals that match molecular beams, one of them RPBE), the mean absolute error was 0.41 eV (46% of the mean size) in rev-vdW-DF2, 0.50 (55%) in r²SCAN+rVV10, 0.35 (39%) in optB88-vdW and 0.16 (18%) in RPBE. On average rev-vdW-DF2 put the 7 from the gas 0.56 eV (77%) too low, the 5 splittings on the surface 0.29 eV (31%) too low and the 3 recombinations 0.28 eV (22%) too high. In rev-vdW-DF2, 29 differences between them of over 0.2 eV (0.87 on average) were 58% off, and 86% had the right sign. So rev-vdW-DF2 missed our pass mark (0.2 eV and 25%, with differences under 50% off and 85% right in sign). RPBE met it. Trends between faces are barely tested. No measured case had a halogen, a precursor or a large ligand, or was on Mo or a silicide.", "Against 9 binding energies of H, O and small molecules on Ru, Rh and Ir, derived from measurements, the mean absolute error was 0.33 eV (29% of the mean size) in rev-vdW-DF2, 0.49 (43%) in r²SCAN+rVV10, 0.33 (29%) in optB88-vdW and 0.29 (25%) in RPBE. In rev-vdW-DF2, all of them were too strong. RPBE's error is mostly that of NH₃ and two alkanes, which it binds too weakly or not at all. In rev-vdW-DF2, 7 differences between them of over 0.2 eV (0.61 on average) were 25% off, and 100% had the right sign. So rev-vdW-DF2 missed our pass mark (0.2 eV and 25%, with differences under 50% off and 85% right in sign). Trends between faces are barely tested. No measured case had a halogen, a precursor or a large ligand, or was on Mo or a compound."], "this_network": {"fragments": 79, "steps": {"with a saddle": 101, "with an estimated top": 2}, "layers": 13}, "how_steps_are_given": "Each functional's list is the reaction energy and the barrier (electronic, in eV), and log10 of the rate constant per second at 200, 300 and 400 °C. All are for the bare face, and count from reactants that lie apart, so crowding changes them. A rate is the constant times each reactant's coverage, and a landing's is for one site at its dose's pressure. The bonds and the prefactor are rev-vdW-DF2's, and the prefactor goes with the electronic barrier at 300 °C. The lists of fastest steps rank only scissions, chosen transfers and desorption, and not additions or most other reverse steps, which may be faster.", "cycle": {"simulation": "rev-vdW-DF2's at 400 °C", "outcome": "self-limited growth", "its last cycle's balance for each Ru atom, to two figures, without traces but with side reactions, which an endless supply of gas can make huge": "Ru(C6H6)(tmm)(g) + 5 NH3(g) → Ru(s) + 0.87 C6H6(g) + 4.8 HCN(g) + 8.5 H2(g) + 0.1 N2(g)", "route": "One closed route along that cycle's net flows, for one unit of Ru. Others run beside it, so its net reaction needn't be the balance.", "net": {"reaction": "Ru(C6H6)(tmm)(g) + 4 NH3(g) → Ru(s) + C6H6(g) + 4 HCN(g) + 7 H2(g)", "electronic energy, and free energy at 200, 300 and 400 °C with each gas at 1 bar, in eV": {"rev-vdW-DF2": [6.95, 0.9, -0.04, -0.99], "r²SCAN+rVV10": [7.99, 1.93, 1.0, 0.05], "optB88-vdW": [6.46, 0.4, -0.53, -1.48], "RPBE": [6.41, 0.35, -0.58, -1.53]}, "agreement": "The functionals disagree on the sign at 300 °C, where they differ by up to 1.58 eV, or 294% of its mean size.", "by_other_methods": {"about": "Enthalpy at 298 K, partly from measurement. The gases and the solid's free atoms are in each method, in Gaussians, with rev-vdW-DF2's vibrations. The atoms condense by their elements' measured enthalpies of sublimation (CRC Handbook, 2000), and a compound forms from its elements in rev-vdW-DF2. It has no spin–orbit coupling, whose lowering of a heavy atom would put deposition further downhill. No rate or simulation uses it. Against the tabulated enthalpies of 12 reductions of gaseous halides and oxides by H₂, the mean absolute error was 0.46 eV (20% of the mean size) in ωB97M-V, 0.55 (23%) in ωB97M(2) and 0.35 (15%) in CCSD(T). So ωB97M-V missed our pass mark (0.5 eV and 15%). On the 26 reactions by which the slabs' methods were checked, the mean absolute error was 0.72 eV (21% of the mean size) in ωB97M-V, 0.85 (25%) in ωB97M(2) and 0.32 (9.4%) in CCSD(T). On the 3 that burn ligands, the mean absolute error was 1.68 eV (2.7% of the mean size) in ωB97M-V, 1.68 (2.7%) in ωB97M(2) and 0.32 (2.1%) in CCSD(T) (on the 1 that gave a value). No scored case had Rh or Ir.", "enthalpy_at_25_°C_eV": {"CCSD(T)": 5.3, "ωB97M-V": 5.22, "ωB97M(2)": 5.84}}}, "doses": [{"dose": "Ru(C6H6)(tmm)", "sum": "Ru(C6H6)(tmm)(g) → Ru(s) + C6H6(g) + 4/3 CCHC* + 7/3 H2(g)", "steps": [{"step": "Ru(C6H6)(tmm)(g) → Ru(C6H6)(tmm)*", "rev-vdW-DF2": [-1.74, 0.0, 3.7, 3.7, 3.6], "r²SCAN+rVV10": [-2.09, 0.0, 3.7, 3.7, 3.6], "optB88-vdW": [-1.64, 0.0, 3.7, 3.7, 3.6], "RPBE": [0.19, 0.19, -2.0, -1.5, -1.1]}, {"step": "Ru(C6H6)(tmm)* → Ru(CH2C(CH)CH2)(C6H6)* + H*", "rev-vdW-DF2": [-2.59, 0.62, 7.4, 8.3, 8.9], "r²SCAN+rVV10": [-2.74, 0.66, 7.0, 7.9, 8.6], "optB88-vdW": [-2.54, 0.66, 7.0, 7.9, 8.6], "RPBE": [-2.11, 0.4, 9.7, 10.2, 10.5], "bonds_at_the_saddle": "C–H 1.51 Å", "log10_prefactor": 13.7}, {"step": "Ru(CH2C(CH)CH2)(C6H6)* → Ru(C6H6)* + CH2C(CH)CH2*", "rev-vdW-DF2": [0.04, 0.33, 9.6, 10.2, 10.6], "r²SCAN+rVV10": [-0.04, 0.32, 9.6, 10.2, 10.6], "optB88-vdW": [0.05, 0.33, 9.6, 10.2, 10.6], "RPBE": [-0.12, 0.29, 10.0, 10.5, 10.9], "bonds_at_the_saddle": "Ru–C 2.75 Å", "log10_prefactor": 13.1}, {"step": "Ru(C6H6)* → Ru* + C6H6*", "note": "Its top is the highest of several saddles.", "rev-vdW-DF2": [-0.42, 0.63, 5.4, 6.4, 7.1], "r²SCAN+rVV10": [-0.5, 0.64, 5.3, 6.4, 7.1], "optB88-vdW": [-0.25, 0.75, 4.1, 5.3, 6.2], "RPBE": [0.34, 1.38, -2.7, -0.2, 1.5], "bonds_at_the_saddle": "Ru–C 2.63 Å", "log10_prefactor": 11.9}, {"step": "C6H6* → C6H6(g)", "rev-vdW-DF2": [2.45, 2.45, -9.6, -5.1, -1.9], "r²SCAN+rVV10": [2.83, 2.83, -13.7, -8.5, -4.8], "optB88-vdW": [2.2, 2.2, -7.0, -2.9, -0.1], "RPBE": [0.64, 0.64, 9.6, 10.8, 11.6], "log10_prefactor": 16.4}, {"step": "CH2C(CH)CH2* → CH2C(C)CH2* + H*", "rev-vdW-DF2": [-0.33, 0.27, 11.1, 11.5, 11.8], "r²SCAN+rVV10": [-0.38, 0.26, 11.2, 11.6, 11.8], "optB88-vdW": [-0.29, 0.3, 10.7, 11.2, 11.5], "RPBE": [-0.29, 0.3, 10.7, 11.2, 11.5], "bonds_at_the_saddle": "C–H 1.59 Å", "log10_prefactor": 13.8}, {"step": "CH2C(C)CH2* → CH2C(C)CH* + H*", "rev-vdW-DF2": [0.1, 0.64, 7.6, 8.6, 9.3], "r²SCAN+rVV10": [0.06, 0.63, 7.7, 8.7, 9.4], "optB88-vdW": [0.21, 0.74, 6.5, 7.7, 8.5], "RPBE": [0.19, 0.72, 6.8, 7.9, 8.7], "bonds_at_the_saddle": "C–H 1.65 Å", "log10_prefactor": 14.2}, {"step": "CH2C(C)CH* → CH2CC* + CH*", "times": "1/3", "rev-vdW-DF2": [-0.5, 0.8, 5.6, 7.0, 8.0], "r²SCAN+rVV10": [-0.6, 0.85, 5.0, 6.5, 7.6], "optB88-vdW": [-0.48, 0.77, 5.9, 7.2, 8.2], "RPBE": [-0.49, 0.66, 7.0, 8.2, 9.0], "bonds_at_the_saddle": "C–C 1.87 Å", "log10_prefactor": 14.0}, {"step": "CH2C(C)CH* → CH2C(C)C* + H*", "times": "2/3", "rev-vdW-DF2": [0.2, 0.74, 6.7, 7.8, 8.6], "r²SCAN+rVV10": [0.14, 0.72, 6.9, 8.0, 8.8], "optB88-vdW": [0.31, 0.85, 5.5, 6.8, 7.8], "RPBE": [0.33, 0.88, 5.2, 6.6, 7.6], "bonds_at_the_saddle": "C–H 1.65 Å", "log10_prefactor": 14.3}, {"step": "CH2C(C)C* → CH2CC* + C*", "times": "2/3", "rev-vdW-DF2": [-0.64, 0.5, 8.3, 9.3, 9.9], "r²SCAN+rVV10": [-0.77, 0.55, 7.8, 8.8, 9.5], "optB88-vdW": [-0.68, 0.42, 9.2, 10.0, 10.5], "RPBE": [-0.7, 0.29, 10.6, 11.1, 11.5], "bonds_at_the_saddle": "C–C 1.89 Å", "log10_prefactor": 13.7}, {"step": "CH2CC* → CH2C* + C*", "rev-vdW-DF2": [-0.57, 1.02, 2.2, 4.1, 5.4], "r²SCAN+rVV10": [-0.69, 1.01, 2.3, 4.1, 5.4], "optB88-vdW": [-0.57, 1.03, 2.1, 4.0, 5.3], "RPBE": [-0.53, 1.03, 2.1, 4.0, 5.3], "bonds_at_the_saddle": "C–C 2.02 Å", "log10_prefactor": 13.1}, {"step": "CH2C* → CHC* + H*", "rev-vdW-DF2": [-0.1, 0.81, 6.2, 7.5, 8.4], "r²SCAN+rVV10": [-0.18, 0.77, 6.6, 7.8, 8.7], "optB88-vdW": [0.03, 0.94, 4.8, 6.3, 7.4], "RPBE": [0.05, 0.93, 4.9, 6.4, 7.4], "bonds_at_the_saddle": "C–H 1.48 Å", "log10_prefactor": 14.6}, {"step": "CH* + C* → CHC*", "times": "1/3", "rev-vdW-DF2": [0.3, 1.35, -1.4, 1.1, 2.9], "r²SCAN+rVV10": [0.41, 1.48, -2.8, 0.0, 1.9], "optB88-vdW": [0.32, 1.36, -1.5, 1.1, 2.8], "RPBE": [0.26, 1.31, -0.9, 1.5, 3.2], "bonds_at_the_saddle": "C–C 2.12 Å", "log10_prefactor": 13.0}, {"step": "CHC* + C* → CCHC*", "times": "4/3", "rev-vdW-DF2": [0.33, 1.23, 0.0, 2.3, 3.9], "r²SCAN+rVV10": [0.47, 1.34, -1.1, 1.4, 3.1], "optB88-vdW": [0.3, 1.25, -0.1, 2.2, 3.8], "RPBE": [0.27, 1.23, 0.1, 2.3, 3.9], "bonds_at_the_saddle": "C–C 1.90 Å", "log10_prefactor": 13.1}, {"step": "2 H* → H2*, with no saddle by assumption", "times": "7/3", "note": "Many starts of H2* fell apart as they relaxed on the learned potential PET-MAD, so the simulation lets it split and rejoin with no saddle, beside any path that has one. DFT didn't test that.", "reaction_energy_eV": {"rev-vdW-DF2": 0.71, "r²SCAN+rVV10": 0.77, "optB88-vdW": 0.67, "RPBE": 0.66}}, {"step": "H2* → H2(g)", "times": "7/3", "rev-vdW-DF2": [0.52, 0.52, 9.1, 9.9, 10.5], "r²SCAN+rVV10": [0.69, 0.69, 7.3, 8.5, 9.3], "optB88-vdW": [0.44, 0.44, 9.9, 10.6, 11.1], "RPBE": [0.28, 0.28, 11.6, 12.0, 12.3], "log10_prefactor": 14.5}, {"step": "Ru* → Ru(s)", "reaction_energy_eV": {"rev-vdW-DF2": -1.34, "r²SCAN+rVV10": -1.37, "optB88-vdW": -1.26, "RPBE": -1.24}}]}, {"dose": "NH3", "sum": "4/3 CCHC* + 4 NH3(g) → 4 HCN(g) + 14/3 H2(g)", "steps": [{"step": "CCHC* → CHC* + C*", "times": "4/3", "rev-vdW-DF2": [-0.33, 0.91, 4.3, 5.9, 7.1], "r²SCAN+rVV10": [-0.47, 0.86, 4.7, 6.3, 7.4], "optB88-vdW": [-0.3, 0.95, 3.9, 5.6, 6.8], "RPBE": [-0.27, 0.96, 3.7, 5.5, 6.7], "bonds_at_the_saddle": "C–C 1.90 Å", "log10_prefactor": 13.9}, {"step": "NH3(g) → NH3*", "times": "4", "rev-vdW-DF2": [-1.19, 0.0, 5.3, 5.2, 5.2], "r²SCAN+rVV10": [-1.3, 0.0, 5.3, 5.2, 5.2], "optB88-vdW": [-1.17, 0.0, 5.3, 5.2, 5.2], "RPBE": [-0.64, 0.0, 5.3, 5.2, 5.2]}, {"step": "CHC* → CH* + C*", "times": "4/3", "rev-vdW-DF2": [-0.3, 1.04, 2.1, 3.9, 5.3], "r²SCAN+rVV10": [-0.41, 1.07, 1.8, 3.7, 5.1], "optB88-vdW": [-0.32, 1.03, 2.2, 4.0, 5.4], "RPBE": [-0.26, 1.05, 2.0, 3.9, 5.2], "bonds_at_the_saddle": "C–C 2.12 Å", "log10_prefactor": 13.1}, {"step": "CH* → C* + H*", "times": "4/3", "rev-vdW-DF2": [0.05, 0.84, 5.2, 6.6, 7.6], "r²SCAN+rVV10": [-0.04, 0.82, 5.4, 6.8, 7.8], "optB88-vdW": [0.11, 0.9, 4.6, 6.1, 7.2], "RPBE": [0.12, 0.9, 4.7, 6.2, 7.2], "bonds_at_the_saddle": "C–H 1.62 Å", "log10_prefactor": 14.1}, {"step": "NH3* + N* → NH2* + NH*", "times": "4", "rev-vdW-DF2": [0.0, 1.21, 0.8, 2.8, 4.2], "r²SCAN+rVV10": [0.01, 1.29, 0.1, 2.2, 3.6], "optB88-vdW": [0.01, 1.22, 0.8, 2.8, 4.2], "RPBE": [0.14, 1.29, 0.0, 2.1, 3.6], "bonds_at_the_saddle": "N–H 1.17 Å, N–H 1.58 Å", "log10_prefactor": 13.5}, {"step": "NH2* → NH* + H*", "times": "4", "rev-vdW-DF2": [-0.68, 0.69, 7.2, 8.2, 9.0], "r²SCAN+rVV10": [-0.77, 0.69, 7.2, 8.2, 9.0], "optB88-vdW": [-0.62, 0.75, 6.6, 7.7, 8.5], "RPBE": [-0.55, 0.79, 6.1, 7.3, 8.2], "bonds_at_the_saddle": "N–H 1.36 Å", "log10_prefactor": 14.3}, {"step": "NH* → H* + N*", "times": "8", "rev-vdW-DF2": [-0.18, 1.07, 3.3, 5.1, 6.3], "r²SCAN+rVV10": [-0.25, 1.1, 3.0, 4.8, 6.1], "optB88-vdW": [-0.13, 1.12, 2.9, 4.7, 6.0], "RPBE": [-0.15, 1.09, 3.2, 5.0, 6.2], "bonds_at_the_saddle": "N–H 1.44 Å", "log10_prefactor": 14.5}, {"step": "C* + N* → CN*", "times": "4", "rev-vdW-DF2": [0.95, 2.32, -10.8, -6.6, -3.6], "r²SCAN+rVV10": [1.06, 2.52, -13.0, -8.4, -5.1], "optB88-vdW": [0.9, 2.32, -10.9, -6.6, -3.6], "RPBE": [0.79, 2.24, -10.0, -5.8, -2.9], "bonds_at_the_saddle": "C–N 1.90 Å", "log10_prefactor": 13.8}, {"step": "CN* + H* → HCN*", "times": "4", "rev-vdW-DF2": [0.1, 0.85, 4.3, 5.9, 7.0], "r²SCAN+rVV10": [0.2, 0.9, 3.7, 5.4, 6.6], "optB88-vdW": [0.11, 0.86, 4.2, 5.8, 6.9], "RPBE": [0.16, 0.84, 4.4, 6.0, 7.1], "bonds_at_the_saddle": "C–H 1.47 Å", "log10_prefactor": 13.4}, {"step": "HCN* → HCN(g)", "times": "4", "rev-vdW-DF2": [2.05, 2.05, -4.6, -0.9, 1.7], "r²SCAN+rVV10": [2.3, 2.3, -7.3, -3.1, -0.2], "optB88-vdW": [1.86, 1.86, -2.7, 0.7, 3.1], "RPBE": [1.21, 1.21, 4.3, 6.4, 8.0], "log10_prefactor": 17.1}, {"step": "2 H* → H2*, with no saddle by assumption", "times": "14/3", "values": "as above"}, {"step": "H2* → H2(g)", "times": "14/3", "values": "as above"}]}]}, "competing_reactions": {"fastest_steps_of_each_reactant_and_ligand": {"Ru(C6H6)(tmm)*": [{"step": "Ru(C6H6)(tmm)* → Ru(CH2C(CH)CH2)(C6H6)* + H*", "values": "as above"}, {"step": "Ru(C6H6)(tmm)* → Ru(cyclo[CCHCHCHCHCH])(tmm)* + H*", "rev-vdW-DF2": [-3.18, 0.7, 6.6, 7.6, 8.3], "r²SCAN+rVV10": [-3.56, 0.69, 6.6, 7.7, 8.4], "optB88-vdW": [-2.86, 0.78, 5.7, 6.9, 7.7], "RPBE": [-1.95, 0.75, 6.0, 7.2, 8.0], "bonds_at_the_saddle": "C–H 1.60 Å", "log10_prefactor": 13.7}, {"step": "Ru(C6H6)(tmm)* → Ru(tmm)* + C6H6*", "note": "Its top isn't a converged saddle, but is held where a learned potential's was.", "rev-vdW-DF2": [-2.85, -0.3, 1.8, 3.3], "r²SCAN+rVV10": [-3.17, 1.17, 0.1, 2.2, 3.6], "optB88-vdW": [-2.63, 1.16, 0.2, 2.2, 3.6], "RPBE": [-1.77, 1.18, 0.0, 2.0, 3.5], "log10_prefactor": 12.4}, {"step": "Ru(C6H6)(tmm)* → Ru(C6H6)(tmm)(g)", "rev-vdW-DF2": [1.74, 1.74, -1.8, 1.4, 3.5], "r²SCAN+rVV10": [2.09, 2.09, -5.6, -1.8, 0.9], "optB88-vdW": [1.64, 1.64, -0.8, 2.2, 4.3], "RPBE": [-0.19, 0.0, 13.0, 13.1, 13.1], "log10_prefactor": 16.6}], "NH3*": [{"step": "NH3* → NH3(g)", "rev-vdW-DF2": [1.19, 1.19, 3.7, 5.6, 7.0], "r²SCAN+rVV10": [1.3, 1.3, 2.4, 4.6, 6.1], "optB88-vdW": [1.17, 1.17, 3.9, 5.8, 7.2], "RPBE": [0.64, 0.64, 9.5, 10.4, 11.1], "log10_prefactor": 16.1}, {"step": "NH3* → NH2* + H*", "rev-vdW-DF2": [-0.18, 1.21, 1.0, 3.0, 4.4], "r²SCAN+rVV10": [-0.24, 1.24, 0.7, 2.8, 4.2], "optB88-vdW": [-0.12, 1.27, 0.4, 2.5, 3.9], "RPBE": [-0.01, 1.36, -0.6, 1.7, 3.2], "bonds_at_the_saddle": "N–H 1.42 Å", "log10_prefactor": 13.7}, {"step": "NH3* + N* → NH2* + NH*", "values": "as above"}], "tmm*": [{"step": "tmm* → CH2C(CH)CH2* + H*", "rev-vdW-DF2": [0.2, 0.77, 6.4, 7.6, 8.4], "r²SCAN+rVV10": [0.14, 0.75, 6.6, 7.7, 8.5], "optB88-vdW": [0.34, 0.91, 5.0, 6.4, 7.4], "RPBE": [0.33, 0.88, 5.2, 6.6, 7.6], "bonds_at_the_saddle": "C–H 1.60 Å", "log10_prefactor": 14.4}], "C6H6*": [{"step": "C6H6* → cyclo[CCHCHCHCHCH]* + H*", "rev-vdW-DF2": [0.28, 0.84, 5.3, 6.6, 7.6], "r²SCAN+rVV10": [0.26, 0.86, 5.0, 6.4, 7.4], "optB88-vdW": [0.35, 0.9, 4.6, 6.1, 7.1], "RPBE": [0.34, 0.89, 4.7, 6.2, 7.2], "bonds_at_the_saddle": "C–H 1.66 Å", "log10_prefactor": 14.0}, {"step": "C6H6* → C6H6(g)", "values": "as above"}]}, "the_precursor_alone": {"about": "One dose and purge of the precursor on the clean face at 400 °C, in rev-vdW-DF2's simulation.", "gases_given_off_less_taken_up_per_nm2": {"H2(g)": 7.4, "Ru(C6H6)(tmm)(g)": -2.1, "C6H6(g)": 0.92}, "left_on_each_nm2": {"CCHC*": 5.3}, "one_of_its_routes": "Ru(C6H6)(tmm)(g) → Ru(s) + C6H6(g) + 4/3 CCHC* + 7/3 H2(g)", "steps": [{"step": "Ru(C6H6)(tmm)(g) → Ru(C6H6)(tmm)*", "values": "as above"}, {"step": "Ru(C6H6)(tmm)* → Ru(CH2C(CH)CH2)(C6H6)* + H*", "values": "as above"}, {"step": "Ru(CH2C(CH)CH2)(C6H6)* → Ru(C6H6)* + CH2C(CH)CH2*", "values": "as above"}, {"step": "Ru(C6H6)* → Ru* + C6H6*", "values": "as above"}, {"step": "C6H6* → C6H6(g)", "values": "as above"}, {"step": "CH2C(CH)CH2* → CH2C(C)CH2* + H*", "values": "as above"}, {"step": "CH2C(C)CH2* → CH2C(C)CH* + H*", "values": "as above"}, {"step": "CH2C(C)CH* → CH2CC* + CH*", "times": "1/3", "values": "as above"}, {"step": "CH2C(C)CH* → CH2C(C)C* + H*", "times": "2/3", "values": "as above"}, {"step": "CH2C(C)C* → CH2CC* + C*", "times": "2/3", "values": "as above"}, {"step": "CH2CC* → CH2C* + C*", "values": "as above"}, {"step": "CH2C* → CHC* + H*", "values": "as above"}, {"step": "CH* + C* → CHC*", "times": "1/3", "values": "as above"}, {"step": "CHC* + C* → CCHC*", "times": "4/3", "values": "as above"}, {"step": "2 H* → H2*, with no saddle by assumption", "times": "7/3", "values": "as above"}, {"step": "H2* → H2(g)", "times": "7/3", "values": "as above"}, {"step": "Ru* → Ru(s)", "values": "as above"}]}, "by_thermodynamics": {"about": "Each reactant's most favourable overall reaction by itself or with the film, whatever its rate, among the calculated solids and this network's gases, by rev-vdW-DF2's free energy at 300 °C.", "Ru(C6H6)(tmm)": {"reaction": "Ru(C6H6)(tmm)(g) → Ru(s) + 7 C(s) + 3 CH4(g)", "electronic energy, and free energy at 200, 300 and 400 °C with each gas at 1 bar, in eV": {"rev-vdW-DF2": [-5.36, -6.56, -6.78, -6.99], "r²SCAN+rVV10": [-5.51, -6.7, -6.93, -7.14], "optB88-vdW": [-5.46, -6.66, -6.89, -7.1], "RPBE": [-4.43, -5.63, -5.85, -6.06]}, "agreement": "The functionals agree on the sign at 300 °C, where they differ by up to 1.08 eV, or 16% of its mean size."}, "NH3": {"reaction": "NH3(g) → 3/2 H2(g) + 1/2 N2(g)", "electronic energy, and free energy at 200, 300 and 400 °C with each gas at 1 bar, in eV": {"rev-vdW-DF2": [0.84, -0.01, -0.12, -0.24], "r²SCAN+rVV10": [0.99, 0.14, 0.03, -0.09], "optB88-vdW": [0.77, -0.08, -0.19, -0.31], "RPBE": [0.8, -0.05, -0.16, -0.28]}, "agreement": "The functionals disagree on the sign at 300 °C, where they differ by up to 0.22 eV, or 176% of its mean size."}}, "decomposition_in_the_gas": {"method": "Single points in Gaussian bases in our DFT code, on PBE0-D3(BJ) structures, for the single steps that a search with the learned potential OrbMol-v2 found likeliest. Saddles have transition-state theory's rates, and bonds that break without one a ceiling, from rejoining at every collision. The rates are for 10 Pa of the vapour in 100 Pa of N2, and are forward ones alone, so less is lost where the products rejoin. Surfaces, chains and routes of several steps aren't counted, and can be far faster. Against 5 measured rates of silanes' and aluminium alkyls' eliminations at high pressure, the rates were off by a mean factor of 18.1 in ωB97M-V, 19.8 in PBE0-D3(BJ) and 86.0 in r²SCAN-D4. As free-energy barriers, in ωB97M-V, 8 differences between them of over 0.2 eV (0.68 on average) were 29% off, and 100% had the right sign. So ωB97M-V missed our pass mark (tenfold, with differences under 50% off and 85% right in sign). No transition metal's rate was checked, nor the slowing at low pressure. These rates aren't in the simulation.", "Ru(C6H6)(tmm)": {"fastest_at_400_°C": "Ru(C6H6)(tmm) → Ru(tmm) + C6H6", "doubts": ["Some of these results are doubtful; see the notes after them."], "log10 of a ceiling on the calculated channels' forward rate per second at 200, 300 and 400 °C": {"ωB97M-V": [-11.8, -6.5, -2.8], "PBE0-D3(BJ)": [-12.4, -7.0, -3.2], "r²SCAN-D4": [-13.9, -8.2, -4.2], "ωB97M(2)": [-18.7, -12.2, -7.6], "CCSD(T)": [-16.1, -10.0, -5.8]}, "notes_on_the_results": {"doubts": ["ωB97M-V's energy of Ru(C6H6)(tmm) → Ru(tmm) + C6H6 is 39 kJ/mol below CCSD(T)'s 324 (both electronic), so the main value is unsure.", "The energy of Ru(C6H6)(tmm) → Ru(tmm) + C6H6 by ωB97M(2) lies 44 kJ/mol outside the other functionals' 285 to 304 (all electronic). Either side may be wrong."]}}, "NH3": {"fastest_at_400_°C": "NH3 → NH2 + H", "log10 of a ceiling on the calculated channels' forward rate per second at 200, 300 and 400 °C": {"ωB97M-V": [-38.2, -29.6, -23.6], "PBE0-D3(BJ)": [-36.8, -28.6, -22.7], "r²SCAN-D4": [-36.3, -28.1, -22.3], "ωB97M(2)": [-38.4, -29.8, -23.8], "CCSD(T)": [-37.9, -29.4, -23.5]}}}}, "simulated_growth": {"about": "Simulated every 25 °C. Growth is the metal's atoms a nm² in the last cycle, and counts from 0.15. It's unlimited, as in chemical vapour deposition, if it's over 30 or if a dose of the precursor by itself still deposits over a quarter as much after 200 to 1,900 s of it, on the shared steps, which lack any traps or routes that this cycle's add. That deposit may then still be changing, by tenfold or more. What one reactant deposits otherwise is named at about that share, and etching is a net loss of the metal. Such rates assume an endless supply of gas. Self-limited growth needn't be saturated, since the cycle may clear the residues that stop a reactant by itself. A window is where growth is self-limited, the metal's share of the deposit is within 9 at.% of the film's, the precursor doesn't go on depositing with its residues, and no foreign solid is named. One is named only if it's favoured at the end of every dose (in unlimited growth, of the precursor's), among the elements and the incomplete set of compounds, nearly all binary, that were calculated. The face also has to hold over one atom a nm² of each of its foreign elements, even if only in whole ligands, so a solid may be favoured within a window too. Of several, the one that gains most for each of its atoms is named, though another may be more stable. All four functionals put every checked deposition from a halide, a carbonyl or RuO4 too far uphill, by about half of its enthalpy's mean size, so a lack of growth, or etching, may be false even where they agree.", "doubt": "The precursor's carbon has no sink in the model's main runs, so any that stays shuts the face, and limits the growth by assumption. A lack of deposition by the precursor alone, or a window's upper end, is therefore no sign that it's stable. In the other limit, if its carbon can also become graphite with no barrier, which may be too easy, the precursor alone first goes on depositing at 275 °C in rev-vdW-DF2. Only bare C atoms and chains become graphite, so any other fragments can jam the face, and delay that by over 100 K. Whether rev-vdW-DF2 has a window rests on which adsorbates are assumed to crowd each other.", "rev-vdW-DF2": {"outcomes": {"50 to 350 °C": "no growth of Ru, with solid C favoured", "375 °C": "self-limited growth, with solid C favoured", "400 to 650 °C": "self-limited growth"}, "°C": [100, 150, 200, 250, 300, 350, 400], "Ru in a cycle": [0, 0, 0, 0, 0, 0.077, 3.4], "Ru from the precursor alone, with no sink for its carbon": [0, 0, 0, 0, 0, 0, 0], "Ru from the precursor alone, if its residues can form solids, and its carbon graphite, with no barrier": [0, 0, 0.0085, 0, 5.3, 26, 970], "C left in broken ligands by its first dose": [14, 14, 14, 15, 15, 16, 16], "at_350_°C_where_the_cycles_give_no_growth": {"left_on_each_nm2": {"N*": 7.1, "CCHC*": 5.1, "C2*": 0.11, "CN*": 0.1}, "most_limiting_step": "C* + N* → CN*, in the dose and purge of NH3. Its barrier on the bare face is 2.32 eV. Made ten times faster both ways, it raises the growth a few cycles later from 0.077 to 2.4, the most of 27 tried that pile up no residue. Over the last 20 of 200 more cycles the mean growth is 2.4 with that haste, and 0.077 without."}}, "r²SCAN+rVV10": {"outcomes": {"50 to 375 °C": "no growth of Ru, with solid C favoured", "400 to 425 °C": "self-limited growth, with solid C favoured", "450 to 650 °C": "self-limited growth"}, "°C": [100, 150, 200, 250, 300, 350, 400], "Ru in a cycle": [0, 0, 0, 0, 0, 0, 0.95], "Ru from the precursor alone, with no sink for its carbon": [0, 0, 0, 0, 0, 0, 0], "Ru from the precursor alone, if its residues can form solids, and its carbon graphite, with no barrier": [0, 0, 0, 2.9, 4.7, 5.8, 29], "C left in broken ligands by its first dose": [13, 12, 12, 14, 15, 15, 16], "at_375_°C_where_the_cycles_give_no_growth": {"left_on_each_nm2": {"N*": 7.7, "CCHC*": 5.3}, "most_limiting_step": "C* + N* → CN*, in the dose and purge of NH3. Its barrier on the bare face is 2.52 eV. Made ten times faster both ways, it raises the growth a few cycles later from 0.00099 to 1.3, the most of 19 tried that pile up no residue. Over the last 20 of 200 more cycles the mean growth is 1.3 with that haste, and 0.00099 without."}}, "optB88-vdW": {"outcomes": {"50 to 325 °C": "no growth of Ru, with solid C favoured", "350 to 375 °C": "self-limited growth, with solid C favoured", "400 to 650 °C": "self-limited growth"}, "°C": [100, 150, 200, 250, 300, 350, 400], "Ru in a cycle": [0, 0, 0, 0, 0, 0.28, 3.2], "Ru from the precursor alone, with no sink for its carbon": [0, 0, 0, 0, 0, 0, 0], "Ru from the precursor alone, if its residues can form solids, and its carbon graphite, with no barrier": [0, 0, 0, 0, 5.0, 80, 2200], "C left in broken ligands by its first dose": [15, 14, 15, 15, 15, 16, 16], "at_325_°C_where_the_cycles_give_no_growth": {"left_on_each_nm2": {"N*": 7.3, "CCHC*": 5.2}, "most_limiting_step": "C* + N* → CN*, in the dose and purge of NH3. Its barrier on the bare face is 2.32 eV. Made ten times faster both ways, it raises the growth a few cycles later from 0.037 to 0.37, the most of 28 tried that pile up no residue. Over the last 20 of 200 more cycles the mean growth is 0.37 with that haste, and 0.037 without."}}, "RPBE": {"outcomes": {"50 to 300 °C": "no growth of Ru", "325 to 375 °C": "no growth of Ru, with solid C favoured", "400 to 650 °C": "no growth of Ru"}, "°C": [100, 150, 200, 250, 300, 350, 400], "Ru in a cycle": [0, 0, 0, 0, 0, 0, 0], "Ru from the precursor alone, with no sink for its carbon": [0, 0, 0, 0, 0, 0, 0], "Ru from the precursor alone, if its residues can form solids, and its carbon graphite, with no barrier": [0, 0, 0, 0, 0, 0, 0], "C left in broken ligands by its first dose": [0, 0, 0, 0, 0.012, 0.025, 0.049], "at_400_°C_where_the_cycles_give_no_growth": {"left_on_each_nm2": {"N*": 3.9, "C*": 1.1}, "most_limiting_step": "NH3* + N* → NH2* + NH*, in the dose and purge of NH3. Its barrier on the bare face is 1.29 eV. Made ten times faster both ways, it raises the growth a few cycles later from 0.0021 to 0.0036, the most of 27 tried that pile up no residue. Over the last 20 of 200 more cycles the mean growth is 0.0044 with that haste, and 0.0021 without."}}, "rev-vdW-DF2, if every adsorbate crowds every other": {"50 to 650 °C": "no growth of Ru, with solid C favoured"}}, "one_simulated_cycle": {"about": "Cycle 6 of rev-vdW-DF2's simulation at 400 °C, on each nm². Only the largest amounts are given.", "doses": [{"dose": "Ru(C6H6)(tmm)", "gases_given_off_less_taken_up": {"H2(g)": 6.7, "HCN(g)": 4.5, "Ru(C6H6)(tmm)(g)": -3.4, "C6H6(g)": 2.9, "N2(g)": 0.069}, "left_after_its_purge": {"N*": 5.8, "CCHC*": 4.8, "C2*": 0.41, "CN*": 0.12, "C*": 0.097}}, {"dose": "NH3", "gases_given_off_less_taken_up": {"H2(g)": 22, "NH3(g)": -17, "HCN(g)": 11, "N2(g)": 0.27}, "left_after_its_purge": {"N*": 6.8, "CN*": 3.9}}]}, "simulated_window_up_to_400_°C": {"rev-vdW-DF2": "400 °C", "r²SCAN+rVV10": "none", "optB88-vdW": "400 °C", "RPBE": "none", "agreement": "The functionals disagree on whether there is one.", "rev-vdW-DF2, if every adsorbate crowds every other": "none", "what the precursor's own deposition leaves of each window if its carbon can also become graphite with no barrier": {"rev-vdW-DF2": "none", "optB88-vdW": "none"}, "caveat": "Within rev-vdW-DF2's window, a long dose of the precursor by itself favours solid C. It might go on decomposing on that solid, which the model can't show, so a real window may end far lower.", "solids_within_a_cycle": "At 400 °C rev-vdW-DF2 favours solid C after Ru(C6H6)(tmm), by 0.88 eV an atom. The model keeps such atoms on top, for another dose to remove, so a real film may be less pure, or that solid.", "self-limited growth, without the window's other conditions": {"rev-vdW-DF2": "375 to 400 °C", "r²SCAN+rVV10": "400 °C", "optB88-vdW": "350 to 400 °C", "RPBE": "none"}}}